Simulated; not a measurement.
{"formula": "Ba2MgGa", "space_group": "R3m", "property": "electric field gradients and quadrupole couplings", "method": {"name": "r²SCAN+rVV10", "program": "dft", "known_error": "In our tests on 74 crystals, none a known magnet or with a U, 83 quadrupole couplings lay typically 10% from the measured ones, but small ones can be far off, and in four salts with nearly degenerate d orbitals Fe's Mössbauer splittings were mostly 1.6 to 3 times too large."}, "notes": ["The gradients are for atoms at rest. Vzz is the tensor's principal value of largest size. A coupling is the size of eQVzz/h, for the isotope's tabulated quadrupole moment Q (Stone, IAEA, INDC(NDS)-0833, 2021). A site's number counts its element's sites in the structure's order.", "The gradients are those of the magnetic state, whose order, uneven filling of the orbitals or slight distortion can give a site a gradient or an asymmetry that the structure's symmetry forbids. Where it makes a site's atoms differ, the largest is given. An NQR line leaves out the hyperfine field of that order, which would split it."], "caution": "Some of these results are doubtful; see the notes after them.", "structure": {"cell": {"a": 4.913, "c": 24.535}, "sites": [["Ba", "3a", 0, 0, 0], ["Ba", "3a", 0, 0, 0.1759], ["Mg", "3a", 0, 0, 0.4213], ["Ga", "3a", 0, 0, 0.7578]], "relaxed_in": "r²SCAN+rVV10", "starting_structure": "a calculated one from the Alexandria database"}, "values": {"sites": {"Ba1": {"Vzz_1e21_V_per_m2": 4.96, "asymmetry": 0.0, "isotope": "137Ba", "quadrupole_coupling_size_MHz": 28.3, "highest_NQR_line_MHz": 14.1}, "Ba2": {"Vzz_1e21_V_per_m2": 2.24, "asymmetry": 0.0, "isotope": "137Ba", "quadrupole_coupling_size_MHz": 12.8, "highest_NQR_line_MHz": 6.39}, "Mg": {"Vzz_1e21_V_per_m2": 2.98, "asymmetry": 0.0, "isotope": "25Mg", "quadrupole_coupling_size_MHz": 14.3, "highest_NQR_line_MHz": 4.3}, "Ga": {"Vzz_1e21_V_per_m2": 6.05, "asymmetry": 0.0, "Vzz_axis": "along c", "isotope": "69Ga", "quadrupole_coupling_size_MHz": 25.0, "highest_NQR_line_MHz": 12.5}}}, "ground_state": {"method": "r²SCAN+rVV10", "program": "dft", "energy_above_hull_meV_per_atom": 86, "magnetic_order": "antiferromagnetic"}, "notes_on_the_results": {"notes": ["By Löwdin's projections, Ga's p orbital along the axis of Vzz holds 0.90 electrons, and the two across it 1.05 each on average. These counts move charge from anions to cations, so they compare only between sites with like neighbours, and to about 0.03 electron. In our tests an imbalance of under 0.2 electron followed the gradient poorly.", "At Ba1, Ba2 and Mg, a coarser mesh of k-points may change the gradient by up to a quarter, or by 0.04 × 10²¹ V/m² where it is small.", "The remaining notes are on the crystal's structure and ground state.", "The crystal lies 86 meV per atom above another structure of this formula, one from Alexandria in space group Cmcm.", "Only some starts reach its moments, and DFT often gives such a metal moments that the real one lacks, so this one's may not be real."]}, "run_times": {"this_property": ["r²SCAN+rVV10 single point with electric field gradients, 2 runs (8 atoms, spin-polarised): 4.2 min (675 k-points) and 13 min (1,352 k-points) on 16 vCPUs (Intel Xeon).", "r²SCAN+rVV10 single point (8 atoms, 675 k-points, spin-polarised): 3.7 min on 16 vCPUs (Intel Xeon).", "Together these used 5.6 vCPU-hours."]}}